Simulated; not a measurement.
{"formula": "ScFeAl5", "space_group": "P4/mmm", "property": "magnetic moments under pressure", "method": {"name": "r²SCAN, from cells of slightly less and more volume with the shape and atoms relaxed, at 0 K", "program": "dft", "known_error": "In our tests of r²SCAN on three strongly magnetic metals, the net moment's fall with pressure was within 12% of the measured one in two of them, but three times too small in YFe₂, and in 29 crystals whose d ln m/d ln V was 1 or more, another meta-GGA found no magnetic order in half, and typically differed by a factor of two in the rest."}, "notes": ["The remaining notes are on the crystal's structure and ground state.", "r²SCAN puts the magnetic metals Cr, Fe and Co too low in energy beside many of their compounds, so one that has been made can seem unstable, most of all where that element is among its competing phases.", "r²SCAN can give a metal moments that are too large, or that the real one lacks, and can choose the wrong order."], "structure": {"cell": {"a": 4.14, "c": 6.658}, "sites": [["Sc", "1a", 0, 0, 0], ["Fe", "1b", 0, 0, 0.5], ["Al", "1c", 0.5, 0.5, 0], ["Al", "4i", 0, 0.5, 0.304]], "relaxed_in": "r²SCAN", "starting_structure": "a calculated one from the Alexandria database"}, "values": {"log_moment_slope_with_log_volume": 2.2, "hydrostatic_bulk_modulus_GPa": 97.2}, "ground_state": {"method": "r²SCAN", "program": "dft", "energy_above_hull_meV_per_atom": 15, "magnetic_order": "antiferromagnetic"}, "notes_on_the_results": {"notes": ["With 2% less and more volume (steps of 0.02 in ln V), and the shape and atoms relaxed, in the same magnetic order, the pressure changes by +2.02 and −1.86 GPa, which is a bulk modulus of 97.2 GPa. Each 1% of volume changes a by 0.35% and c by 0.29%.", "The integral of the spin density's size, which is 0.33 μB per atom, changes by −4.49% when squeezed and by +4.32% when stretched, so d ln m/d ln V is 2.20."]}, "run_times": {"this_property": ["r²SCAN relaxation in a fixed cell, 5 runs (14 atoms, 392 k-points, spin-polarised): from 16 s (1 step) to 25 s (3 steps) on 16 vCPUs (AMD EPYC), summing to 96 s."]}}